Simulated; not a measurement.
{"formula": "K4Na2AsP", "space_group": "P-6m2", "property": "effective masses", "method": {"name": "r²SCAN+rVV10 without spin–orbit coupling or phonons, as the bare bands' conductivity masses, averaged over each edge's carriers at 300 K", "program": "The DFT code and BoltzTraP2 26.3.1", "known_error": "In our tests against HSE06 with spin–orbit coupling, r²SCAN's mean masses were 8% off for the electrons of 12 semiconductors and 13% off for the holes of nine, which were mostly too light."}, "notes": ["A carrier's mass is the harmonic mean over directions.", "The distance to the next band is the least at one k-point, among the states within 0.1 eV of the edge.", "Spin–orbit coupling splits a degenerate valence top, and can make the holes' density-of-states mass lighter."], "caution": "The crystal's structure or ground state is in some doubt; see the notes after the results.", "structure": {"cell": {"a": 5.241, "c": 10.325}, "sites": [["K", "2g", 0, 0, 0.3378], ["K", "2h", "1/3", "2/3", 0.1674], ["Na", "1e", "2/3", "1/3", 0], ["Na", "1f", "2/3", "1/3", 0.5], ["As", "1a", 0, 0, 0], ["P", "1d", "1/3", "2/3", 0.5]], "relaxed_in": "r²SCAN+rVV10", "starting_structure": "a calculated one from the Open Quantum Materials Database"}, "values": {"electron_mass_mₑ": 0.18, "electron_masses_by_direction_mₑ": {"in the ab plane": 0.17, "along c": 0.19}, "electron_density_of_states_mass_mₑ": 0.17, "effective_density_of_conduction_states_at_300_K_per_cm3": 1.7e+18, "conduction_bottom_at": "Γ", "distance_to_the_next_conduction_band_eV": 2.14, "hole_mass_mₑ": 2.8, "hole_masses_by_direction_mₑ": {"in the ab plane": 2.2, "along c": 6.2}, "hole_density_of_states_mass_mₑ": 4.3, "effective_density_of_valence_states_at_300_K_per_cm3": 2.2e+20, "valence_top_at": "Γ", "distance_to_the_next_valence_band_eV": 0.0}, "ground_state": {"method": "r²SCAN+rVV10", "program": "dft", "energy_above_hull_meV_per_atom": 1, "magnetic_order": "none"}, "notes_on_the_results": {"notes": ["Two bands meet at the valence top, to within 5 meV.", "The remaining notes are on the crystal's structure and ground state.", "At its size, the gap in r²SCAN+rVV10 is typically 20 to 40% too narrow, by our tests, and can be under half the real one."]}, "run_times": {"this_property": ["r²SCAN+rVV10 single point with band energies, 2 runs (8 atoms, 108 k-points): 12 s (bands at 30 k-points) and 16 s (bands at 23 k-points) on 4 vCPUs (Intel Xeon).", "r²SCAN+rVV10 single point with band energies, 4 runs (8 atoms, 108 k-points): from 9 s (bands at 71 k-points) to 24 s (bands at 320 k-points) on 16 vCPUs, summing to 59 s.", "BoltzTraP2, band interpolation and Boltzmann transport (8 atoms, 6 bands, 240 irreducible k-points): 12 s on 4 vCPUs (AMD EPYC).", "Together these used 18 vCPU-minutes."]}}